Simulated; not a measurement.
{"formula": "PbPtNpO6", "space_group": "P-31c", "property": "magnetic ordering temperature, exchange couplings and magnons", "method": {"name": "r²SCAN fit to collinear orders' energies, with a classical Monte Carlo", "program": "The DFT code and UppASD 6.0.2", "known_error": "Our tests had too few crystals with such spins to give its error."}, "notes": ["These values belong to the calculated collinear order, which may well not be the real one, and another order would have others.", "The couplings are from the energies of collinear orders, with the relaxed crystal held. 10 runs were made, in cells of up to 36 atoms. The k-meshes have 15 to 48 points.", "The Curie–Weiss temperature is much rougher than an ordering temperature, and can have the wrong sign where couplings compete.", "With the same couplings, quantum spins S would have mean-field and Curie–Weiss temperatures (S + 1)/S times as large as these classical ones.", "The remaining notes are on the crystal's structure and ground state.", "A partly filled 5f shell has several states in r²SCAN, and a calculation can end in one that is up to 0.1 eV per atom above the lowest, with another gap and another ranking of the magnetic orders.", "The ground state's moments on neptunium are the spins alone, without the orbital moments that spin–orbit coupling brings. The real moments on neptunium, and their order, may be quite different, or they may vanish.", "r²SCAN puts the filled 5f levels of neptunium too high and the empty ones too low, so the real gap may be much wider than r²SCAN's, as it was by 1.5 to 2 eV in our tests of three dioxides.", "With spin–orbit coupling a gap in r²SCAN is usually too narrow, so it needn't be nearer the real one than the gap without.", "r²SCAN can choose the wrong magnetic order, or give one to a crystal that really has none."], "caution": "Some of these results are doubtful; see the notes after them.", "values": {"neel_temperature_K": null}, "structure": {"cell": {"a": 5.329, "c": 11.079}, "sites": [["Pb", "2b", 0, 0, 0], ["Pt", "2c", "1/3", "2/3", 0.25], ["Np", "2d", "2/3", "1/3", 0.25], ["O", "12i", 0.0087, 0.3637, 0.1479]], "relaxed_in": "r²SCAN", "starting_structure": "a calculated one from the Alexandria database"}, "ground_state": {"method": "r²SCAN", "program": "dft", "energy_above_hull_meV_per_atom": 54, "magnetic_order": "antiferromagnetic", "kind_of_order_is_decided_in_this_method": false}, "notes_on_the_results": {"notes": ["Because of the f moments of Np, none of the figures below is given as a value.", "They are fitted to E = −Σ J e·e over pairs of unit vectors, so a positive J favours parallel spins. There are 3 couplings, out to 8.3 Å, which take in those of longer bonds. The fit misses the energies by 0.00 meV per spin, where those energies span 0.55 meV per spin. The spins are Np 1.0 μB, by the orders' net moments. Spin–orbit coupling is left out, and the functional describes the f moments of Np badly, so what follows may be far from the truth. One of the orders lies 0.16 meV per spin below the calculated order.", "The chief couplings in meV, each with the first atom's number of such neighbours and how their spins lie: Np–Np −0.03 (6 at 5.33 Å, parallel), +0.01 (6 at 6.34 Å, opposed), −0.08 (6 at 8.28 Å, opposed).", "All of one atom's couplings add up to: Np +0.24 meV. In such a sum each counts as positive where it favours this order. In the model, parallel spins lie 0.39 meV per spin above this order, with the structure held.", "Cooled in UppASD, the model ends in another collinear order, 0.16 meV per spin below this order. That gain is 57.0% of the cooled state's energy. In that state the Np–Np pairs at 5.33 Å that are parallel in this order have a mean cosine of −0.33, and the Np–Np pairs at 6.34 Å that are opposed in this order have a mean cosine of +0.33.", "In a classical Monte Carlo (UppASD) the cooled state orders at 1.6 K, against 2.1 K in mean field. That state isn't the collinear order that was calculated. The order's stiffness depends on distant couplings, which stand in for all longer ones, so the Monte Carlo's figure is rough. The Curie–Weiss temperature is −2.1 K for these classical spins.", "The remaining notes are on the crystal's structure and ground state.", "The magnetic order is undecided, since the lowest states are too close to rank with confidence.", "The gap depends on the order: in r²SCAN and on the same k-points, another state, with a net moment of 1.0 μB per formula unit, has a gap that is 0.08 eV narrower."]}, "run_times": {"this_property": ["r²SCAN single point, 2 runs (18 atoms, 48 k-points, spin-polarised): 53 to 77 s each on 4 vCPUs (Intel Xeon).", "r²SCAN single point, 8 runs (36 atoms, spin-polarised): from 15 s (25 k-points) to 2.6 min (20 k-points) on 16 vCPUs (Intel Xeon), summing to 6.4 min.", "UppASD, classical Heisenberg Monte Carlo temperature scan with the model's ground state (2 spins and 18 couplings per cell, supercells of some thousands of spins): 31 s on 16 vCPUs (AMD EPYC).", "Together these used 2.0 vCPU-hours."]}}